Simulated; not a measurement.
{"material": "amorphous C₆₃Si₃₇ at 2.143 g/cm³", "family": "covalent amorphous films", "design": {"base": "C", "second": "Si", "second_percent": 37, "third": null, "third_percent": 0, "fourth": null, "fourth_percent": 0, "packing": 79}, "nominal_atomic_percent": {"C": 63.0, "Si": 37.0}, "method": "Learned potentials (NEPs) cooled 6 melts of about 100 atoms (starting temperature 3500 to 4100 K) at 7.7 to 31 K/ps, at the design's density. Of several coolings of each, the amorphous one of lowest energy was annealed by the learned potential PET-MAD. The amorphous ones were 6 from NEP89. r²SCAN+rVV10 then relaxed each glass's atoms at 0 K. Springs hindered gas molecules from forming while it was hot, and where there is Si they also hinder any O from bonding to C or H. The density is an input. So fast a quench leaves far more dangling bonds than a real film has, and the composition may really crystallise or unmix. VASP then calculated the cells in r²SCAN+rVV10 at one k-point, without spin. A cell counts as relaxed if no force is over 0.15 eV/Å. A learned potential proposes how the ions follow a strain or a field, and directions in which it slides are pinned. That can leave one cell's modulus a fifth too high. The moduli are Voigt's averages, an upper bound. Neighbours are counted within 0.4 Å of the sum of their covalent radii but not across four-membered rings, and their means are over the atoms other than hydrogen. The mean bond length averages each kind of bond's median, and leaves out bonds to hydrogen. The formation energy is from the elements' crystals and molecules, whose runs had their own cutoff and k-meshes, with no correction. The electrons' responses are plain r²SCAN's. The spectrum is of independent electrons on a finer mesh, with the empty bands raised by HSE06's shift. The index is at 633 nm, from ε∞ in a finite field, with that spectrum's dispersion. A defect's absorption can pull a cell's index below √ε∞.", "check_against_measurements": {"summary": "Against measurements on deposited films, at their measured densities, this method's mean error, and its root-mean-square error in a change, were: Young's modulus 15% high and 31% (9 cases, and 4 with no value); index 31% high and 76% (10 cases, and 7 with no value); dielectric constant κ 4% low and 23% (13 cases, and 1 with no value). Over amorphous materials of all sorts, they were 1% high and 2% for 50 bond lengths, and 1% high and 13% for 53 coordination numbers. The index did no better than predicting no change. No formation energy or thermal conductivity was compared.", "properties": {"Young's modulus": {"bar": "missed, with an error in a change of 31%, against a bar of 22% and 143% for predicting no change", "least_change_taken_as_resolved": "37%"}, "dielectric constant κ": {"bar": "missed, with an error in a change of 23%, against a bar of 15% and 40% for predicting no change", "least_change_taken_as_resolved": "27%"}, "mean bond length": {"bar": "missed, with an error in a change of 2.7% among films, against a bar of 2% and 22% for predicting no change", "least_change_taken_as_resolved": "4%"}, "mean coordination number": {"bar": "missed, with an error in a change of 13% (15% among films), against a bar of 10% and 69% for predicting no change", "least_change_taken_as_resolved": "17%"}}, "failed": {"refractive index": "an error in a change of 76%, against a bar of 3.5% and 18% for predicting no change"}}, "density_g_per_cm3": {"mean": 2.143, "standard_error": 0.0, "cells": 6}, "youngs_modulus_gpa": {"mean": 156.929, "standard_error": 4.728, "cells": 6}, "mean_coordination": {"mean": 3.473, "standard_error": 0.022, "cells": 6}, "mean_bond_length_angstrom": {"mean": 1.827, "standard_error": 0.001, "cells": 6}, "formation_energy_ev_per_atom": {"mean": 0.519, "standard_error": 0.013, "cells": 6}, "pressure_gpa": {"mean": -4.782, "standard_error": 0.537, "cells": 6}, "reuss_lower_bound_on_youngs_modulus_gpa": 142.62, "neighbours": {"C": {"C": {"number": 1.646, "median_distance_angstrom": 1.434}, "Si": {"number": 1.587, "median_distance_angstrom": 1.906}}, "Si": {"C": {"number": 2.703, "median_distance_angstrom": 1.906}, "Si": {"number": 1.18, "median_distance_angstrom": 2.396}}}, "notes_on_the_results": {"remarks": ["Cell 1 gave no response to a field. Its gap in r²SCAN is under 0.25 eV, which is too narrow for a finite field.", "Cell 2 gave no response to a field. Its gap in r²SCAN is under 0.25 eV, which is too narrow for a finite field.", "Cell 3 gave no response to a field. Its gap in r²SCAN is under 0.25 eV, which is too narrow for a finite field.", "Cell 4 gave no response to a field. Its ε∞ was very uneven or far too large, as a level in the gap can make it, and is left out.", "The cells that count have small voids, as 2% of their volume lies over 2.5 Å from any atom.", "HSE06's highest filled and lowest empty levels at Γ, which may be a defect's, lie 0.19, 0.28, 0.42, 0.09 eV apart in the cells. It puts the six levels on each side of the gap 0.39 eV further apart, on average, than r²SCAN does."]}, "run_times": ["melt and quenches on learned NEPs in LAMMPS, and an anneal on PET-MAD-S 1.6, 6 runs (100 atoms): 3,396 to 5,727 s each on 4 vCPUs (AMD EPYC, Intel Xeon).", "r²SCAN+rVV10 relaxation in VASP, 6 runs (100 atoms): 407 to 624 s each on 16 vCPUs (AMD EPYC, Intel Xeon).", "r²SCAN response to a field in VASP, with no result, 3 runs: 56 to 87 s each on 16 vCPUs (AMD EPYC).", "r²SCAN+rVV10 elastic constants in VASP, 6 runs (100 atoms): 650 to 1,578 s each on 16 vCPUs (AMD EPYC).", "HSE06 levels in VASP, 4 runs (100 atoms): 55 to 149 s each on 16 vCPUs (AMD EPYC, Intel Xeon).", "r²SCAN optical spectrum in VASP, 4 runs (100 atoms): 337 to 617 s each on 16 vCPUs (AMD EPYC).", "r²SCAN response to a field in VASP (100 atoms): 3,141 s on 16 vCPUs (AMD EPYC).", "a step, with no result, 2 runs: 707 to 13,101 s each on 16 vCPUs (AMD EPYC)."]}